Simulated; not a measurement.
{"step": "Rh(CH2CHCH2)* + O* → Rh* + CH2CH(CH2)O*", "face": "Rh(211)", "about": "Part of a network of reactions for the thermal atomic layer deposition of Rh on itself. The slab was cut from the crystal at rev-vdW-DF2's lattice (a = 3.811 Å), and is 8.4 Å thick, with its lowest 50% of atoms held. It has (111) terraces three atoms wide, between (100) steps. In rev-vdW-DF2's tests of this slab with Cl, CO and an adatom, a finer k-mesh than the energies' moved an energy of adsorption by up to 0.02 eV (1.3%), a wider cell (where the site was the same) by 0.006 eV (0.4%), and more held layers by 0.03 eV (1.7%), where the percentages are of those energies' mean size. The clean slab has no moment in rev-vdW-DF2, but r²SCAN+rVV10 has a magnetic state that is 2 meV an atom lower, which isn't used.", "method": "Plane-wave PAW DFT in our DFT code. rev-vdW-DF2 made the structures and vibrations, from starts that learned potentials proposed, and r²SCAN+rVV10, optB88-vdW and RPBE are single points on those structures. optB88-vdW is close kin to rev-vdW-DF2, so their agreement shows little, and RPBE has no dispersion, so it binds large fragments too weakly. A star marks what is adsorbed. Each fragment is alone in its cell on a clean face, where a film that grows is crowded and rough. Energies are electronic, with no zero-point energy unless they say so. The slab is Rh72, with its lowest 36 atoms held, in a cell of 1.07 nm² by 25 Å, with a dipole correction. Its k-mesh is 2×2 shifted for structures and 3×3 for energies, which are extrapolated from a Gaussian smearing of 0.2 eV. Each energy had a search for lower electronic states. rev-vdW-DF2's also tested for a magnet, and the other methods have spin only where it found one. Wavenumbers are with the slab held still, so by the reduced mass the stretch of a bond to one of its atoms is too low, by up to about half where that atom is much the lighter. Reactants and products are each at their lowest found, and apart, from runs that aren't among those timed here. Atoms count as bonded within 1.22 times the sum of their covalent radii plus 0.1 Å, and hollows of different stacking aren't told apart.", "search": "The learned potential PET-MAD began 64 scans, and refined the lowest, which it also tried at 24 other places. Another learned potential climbed from 32 copies of the lowest tops. DFT tried 1 of the lowest paths, and a lower one may exist. Moves between sites and conformers are taken to be faster than the step. One calculator jumped between all these structures, which is the likely cause of any warning on its trajectory's energy.", "known_errors": ["Against 15 barriers of small molecules on Ru, Rh, Ir and NiAl, derived from measurements (three are those of functionals that match molecular beams, one of them RPBE), the mean absolute error was 0.41 eV (46% of the mean size) in rev-vdW-DF2, 0.50 (55%) in r²SCAN+rVV10, 0.35 (39%) in optB88-vdW and 0.16 (18%) in RPBE. On average rev-vdW-DF2 put the 7 from the gas 0.56 eV (77%) too low, the 5 splittings on the surface 0.29 eV (31%) too low and the 3 recombinations 0.28 eV (22%) too high. In rev-vdW-DF2, 29 differences between them of over 0.2 eV (0.87 on average) were 58% off, and 86% had the right sign. So rev-vdW-DF2 missed our pass mark (0.2 eV and 25%, with differences under 50% off and 85% right in sign). RPBE met it. Trends between faces are barely tested. No measured case had a halogen, a precursor or a large ligand, or was on Mo or a silicide.", "In all 26 whole reactions that were checked against tabulated enthalpies (of metal halides, carbonyls and RuO₄), all four methods put the way from the gaseous precursor to the film too far uphill, by a mean 1.6 to 1.9 eV a molecule (47% to 57% of the mean size). Their spread doesn't show this error, and how it's shared among the steps is unknown.", "A random 162 steps were searched again on PET-MAD alone, about three times as hard and from another seed. In rev-vdW-DF2 its top was over 0.1 eV lower (about 14% of a typical barrier) in 24, and that much higher in 11. Only 10 of the lower ones were converged saddles that lead to the products, and those were at most 0.5 eV lower.", "As a test of the program alone, VASP made r²SCAN+rVV10 single points on the same structures for 1099 steps of smaller fragments without spin. Its barriers differed from our DFT code's by a mean 0.004 eV (0.6% of their mean size), and by at most 0.03."], "outcome": "The top is a saddle that was converged on DFT's forces, with a negative curvature along its mode. DFT relaxations from its two sides gave the structures before and after it. Those could stop at 0.05 eV/Å, so either may be a shelf and no true minimum.", "top_above_the_reactants_eV": {"rev-vdW-DF2": 1.91, "r²SCAN+rVV10": 2.02, "optB88-vdW": 1.86, "RPBE": 2.02, "range": "0.16 eV, 8% of their mean size (0.16 eV without RPBE)"}, "reaction_energy_eV": {"rev-vdW-DF2": 1.27, "r²SCAN+rVV10": 1.31, "optB88-vdW": 1.25, "RPBE": 1.4, "range": "0.15 eV, 11% of their mean size (0.06 eV without RPBE)", "signs": "agree"}, "rates": {"about": "By transition-state theory, at kT/h over the highest in free energy of the top and the two sides, with no tunnelling, diffusion or count of equivalent paths. Where two fragments meet, a constant is per site, and is to be multiplied by both coverages. The adsorbate's atoms vibrate harmonically on a rigid slab, with imaginary modes and those under 50 cm⁻¹ raised to that, which understates the entropy of what is loosely bound.", "°C": [200, 300, 400], "forward": {"rev-vdW-DF2_zero_point_change_to_the_top_eV": 0.0, "rev-vdW-DF2_prefactor_over_the_top_at_300_°C_per_s": "1.4e+12", "log10_rate_constant_per_s": {"rev-vdW-DF2": [-8.2, -4.7, -2.2], "r²SCAN+rVV10": [-9.4, -5.6, -3.0], "optB88-vdW": [-7.7, -4.2, -1.8], "RPBE": [-9.4, -5.7, -3.0], "range": [1.7, 1.5, 1.2], "range_without_RPBE": [1.7, 1.4, 1.2]}}, "backward": {"rev-vdW-DF2_zero_point_change_to_the_top_eV": -0.05, "rev-vdW-DF2_prefactor_over_the_top_at_300_°C_per_s": "1.6e+13", "log10_rate_constant_per_s": {"rev-vdW-DF2": [6.9, 8.0, 8.9], "r²SCAN+rVV10": [6.1, 7.4, 8.3], "optB88-vdW": [7.2, 8.4, 9.1], "RPBE": [7.1, 8.2, 9.0], "range": [1.1, 1.0, 0.8], "range_without_RPBE": [1.1, 1.0, 0.8]}}}, "in_rev-vdW-DF2": {"apart": {"Rh(CH2CHCH2)*": "Rh to 5 Rh; C to 1 Rh (×2); C to 2 Rh", "O*": "O to 2 Rh", "Rh*": "Rh to 5 Rh", "CH2CH(CH2)O*": "C to 1 Rh (×2); O to 2 Rh"}, "along_the_path": {"before": {"eV_against_the_top_on_the_structures_mesh": -1.47, "parting_Rh1–C7_Å": 2.26, "forming_C5–O10_Å": 3.06, "bonded": "Rh to 5 Rh; C to 1 Rh (×3); O to 3 Rh"}, "top": {"eV_against_the_top_on_the_structures_mesh": 0.0, "parting_Rh1–C7_Å": 3.59, "forming_C5–O10_Å": 1.83, "bonded": "Rh to 5 Rh; C to 1 Rh (×2); O to 3 Rh"}, "after": {"eV_against_the_top_on_the_structures_mesh": -0.22, "parting_Rh1–C7_Å": 3.48, "forming_C5–O10_Å": 1.49, "bonded": "Rh to 5 Rh; C to 1 Rh (×2); O to 2 Rh"}}, "at_the_top": {"bonds_to_the_slab_Å": {"Rh1–Rh(s)": [2.53, 2.54, 2.6, 2.62, 2.66], "C2–Rh(s)": [2.1], "C7–Rh(s)": [2.12], "O10–Rh(s)": [2.04, 2.1, 2.27]}, "own_bonds_Å": {"C2–C5": 1.46, "C5–C7": 1.48}, "bader_charge_e": -0.7, "bader_charges_e": {"Rh1": -0.02, "C2": -0.12, "C5": 0.15, "C7": -0.12, "O10": -0.78}, "work_function_eV": {"clean": 5.15, "with_it": 4.59}, "d_band_centre_of_the_bonded_atoms_when_clean_eV": -1.77, "largest_move_of_a_slab_atom_Å": 0.12, "wavenumbers_cm-1": "446i 101 109 118 127 176 177 322 362 380 410 456 547 601 674 896 913 921 975 1067 1085 1147 1314 1375 1412 2918 2982 2989 3015 3061", "structure_Å": "Rh1 0.00 0.00 0.73; C2 2.05 -3.90 2.09; H3 2.24 -2.81 2.15; H4 2.84 -4.50 2.56; C5 0.67 -4.32 2.32; H6 0.48 -5.09 3.07; C7 -0.38 -3.30 2.09; H8 -1.39 -3.66 2.30; H9 -0.16 -2.39 2.68; O10 0.48 -5.53 0.96; Rh(s) -0.98 0.93 -1.40; Rh(s) 1.15 -0.82 -1.38; Rh(s) 1.47 1.73 -0.66; Rh(s) -2.36 -0.81 0.02; Rh(s) -0.29 -2.53 0.11; Rh(s) 1.85 -4.24 0.03; Rh(s) 1.48 -6.79 -0.65; Rh(s) -0.65 -5.08 -0.67"}}, "run_times": ["a search for a fragment's poses with the learned potential PET-MAD (81 atoms): 328 s on 16 vCPUs (AMD EPYC).", "a search for a step's saddles with the learned potential PET-MAD (82 atoms): 3,965 s on 16 vCPUs (AMD EPYC).", "rev-vdW-DF2 search for a saddle and its ends in our DFT code, with the learned potential PET-MAD choosing the steps (82 atoms): 681 s on 16 vCPUs (AMD EPYC).", "rev-vdW-DF2 relaxation of a slab in our DFT code (72 atoms): 34 s on 16 vCPUs (AMD EPYC).", "rev-vdW-DF2 single point on a slab in our DFT code, with a search for lower electronic states, 3 runs (72 to 82 atoms): 25 to 507 s each on 16 vCPUs (AMD EPYC).", "r²SCAN+rVV10 single point on a slab in our DFT code, with a search for lower electronic states, 2 runs (72 to 82 atoms): 122 to 375 s each on 16 vCPUs (AMD EPYC, Intel Xeon).", "optB88-vdW single point on a slab in our DFT code, with a search for lower electronic states, 2 runs (72 to 82 atoms): 38 to 79 s each on 16 vCPUs (AMD EPYC, Intel Xeon).", "RPBE single point on a slab in our DFT code, with a search for lower electronic states, 2 runs (72 to 82 atoms): 29 to 89 s each on 16 vCPUs (AMD EPYC).", "searches for saddles and their ends with a learned potential, and not DFT (82 atoms): 25 s on one shared H100.", "rev-vdW-DF2 force constants of an adsorbate by finite differences in our DFT code, 2 runs (82 atoms): 470 to 1,214 s each on 16 vCPUs (AMD EPYC, Intel Xeon)."]}